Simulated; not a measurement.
{"formula": "Mg2In3Sn2", "space_group": "P-1", "property": "electric field gradients and quadrupole couplings", "method": {"name": "r²SCAN", "program": "dft", "known_error": "In our tests on 74 crystals, 83 quadrupole couplings of various elements lay typically 10% from the measured ones, and within 25% four times in five, though small ones can be far off."}, "notes": ["The gradients are for atoms at rest. Vzz is the tensor's principal value of largest size. A coupling is the size of eQVzz/h, for the isotope's tabulated quadrupole moment Q (Stone, IAEA, INDC(NDS)-0833, 2021). A site's number counts its element's sites in the structure's order.", "Spin–orbit coupling is left out, which can move the gradients at and beside In and Sn. In our tests it moved some heavy elements' by next to nothing, and Bi's in Bi₂Se₃ by over half.", "The remaining notes are on the crystal's structure and ground state.", "r²SCAN puts grey tin, the reference for Sn, about 0.1 eV per atom too far below white tin, the metal (against the real difference in Mehl et al., arXiv:2010.07168). So a metal's formation energy can be about 0.1 eV too high for each Sn atom, as our fit to measured intermetallics also finds, with a wide scatter. That changes its energy above the hull only where elemental Sn is a competing phase."], "caution": "Some of these results are doubtful; see the notes after them.", "values": {"sites": {"Mg": {"Vzz_1e21_V_per_m2": 0.15, "asymmetry": 0.25, "isotope": "25Mg", "quadrupole_coupling_size_MHz": 0.735, "highest_NQR_line_MHz": 0.218}, "In1": {"Vzz_1e21_V_per_m2": 6.0, "asymmetry": 0.5, "Vzz_axis": "at 84° to its shortest bond (to In)", "isotope": "115In", "quadrupole_coupling_size_MHz": 112, "highest_NQR_line_MHz": 18.3}, "In2": {"Vzz_1e21_V_per_m2": 4.92, "asymmetry": 0.51, "Vzz_axis": "at 80° to its shortest bond (to In)", "isotope": "115In", "quadrupole_coupling_size_MHz": 91.8, "highest_NQR_line_MHz": 15.0}, "Sn": {"Vzz_1e21_V_per_m2": 5.81, "asymmetry": 0.84}}}, "structure": {"cell": {"a": 5.638, "b": 5.598, "c": 5.788, "alpha": 101.46, "beta": 99.51, "gamma": 98.37}, "sites": [["Mg", "2i", 0.4272, 0.8455, 0.7167], ["In", "1a", 0, 0, 0], ["In", "2i", 0.1361, 0.279, 0.557], ["Sn", "2i", 0.3079, 0.5967, 0.1536]], "relaxed_in": "r²SCAN", "starting_structure": "a calculated one from the Alexandria database"}, "ground_state": {"method": "r²SCAN", "program": "dft", "energy_above_hull_meV_per_atom": 100, "magnetic_order": "none"}, "notes_on_the_results": {"notes": ["By Löwdin's projections, In1's p orbital along the axis of Vzz holds 0.57 electrons, and the two across it 0.77 each on average; In2's p orbital along the axis of Vzz holds 0.61 electrons, and the two across it 0.75 each on average. These counts move charge from anions to cations, so they compare only between sites with like neighbours, and to about 0.03 electron. In our tests such counts followed large changes of a gradient, but not always those of about 10%.", "At Mg and Sn, a coarser mesh of k-points may change the gradient by up to a quarter, or by 0.04 × 10²¹ V/m² where it is small.", "Where the asymmetry is near 1, Vzz's sign and axis say little."]}, "run_times": {"this_property": ["r²SCAN single point with electric field gradients, 2 runs (7 atoms): 21 s (1,144 k-points) and 39 s (2,640 k-points) on 16 vCPUs (AMD EPYC).", "r²SCAN single point (7 atoms, 588 k-points): 21 s on 16 vCPUs (AMD EPYC).", "Together these used 22 vCPU-minutes."]}}